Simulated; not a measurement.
{"formula": "SrMnS2", "space_group": "P2_1/c", "property": "magnetic ordering temperature, exchange couplings and magnons", "method": {"name": "r²SCAN linear response, with a classical Monte Carlo", "program": "The DFT code and UppASD 6.0.2", "known_error": "On insulators it came within a fifth of the measured ordering temperature for 10 of 16 in our first test, but within a quarter for only 3 of 11 in a second, where it gave 0.5 to 5 times the measured one."}, "notes": ["The spins are turned slightly, with all the electrons free to relax, and the energy is mapped on E = −Σ J e·e over pairs of unit vectors, so a positive J favours parallel spins.", "The magnons are from linear spin-wave theory without anisotropy.", "The response is on a k-mesh of 32 points, with 332 empty bands and a smearing of 0.05 eV.", "The Curie–Weiss temperature is much rougher than an ordering temperature, and can have the wrong sign where couplings compete.", "A coupling's neighbours are the number of such pairs that an atom of its first site has, on average.", "With the same couplings, quantum spins S would have mean-field and Curie–Weiss temperatures (S + 1)/S times as large as these classical ones.", "For Cr, Mn, Fe and Ni, r²SCAN's couplings are about 1.1 to 1.7 times too strong (judging by Alaei et al., arXiv:2504.15764). Classical spins order too low, which partly hides that in the temperature.", "The remaining notes are on the crystal's structure and ground state.", "A non-collinear magnetic order, of which none was calculated, may be lower.", "r²SCAN can choose the wrong magnetic order, or give one to a crystal that really has none."], "caution": "The crystal's structure or ground state is in some doubt; see the notes after the results.", "values": {"neel_temperature_K": 270, "mean_field_temperature_K": 588, "curie_weiss_temperature_K": -607, "model_keeps_the_order": true, "magnon_bandwidth_meV": 68, "fastest_magnon_speed_km_per_s": 26, "slowest_magnon_speed_km_per_s": 4.0, "mean_spins_with_what_they_induce_μB": {"Mn": 4.78}, "chief_couplings": [{"pair": "Mn–Mn", "distance_Å": 3.97, "neighbours": 2, "spins": "opposed", "J_meV": -32.3}, {"pair": "Mn–Mn", "distance_Å": 4.74, "neighbours": 2, "spins": "opposed", "J_meV": -41.6}, {"pair": "Mn–Mn", "distance_Å": 5.31, "neighbours": 1, "spins": "opposed", "J_meV": -3.3}, {"pair": "Mn–Mn", "distance_Å": 5.35, "neighbours": 2, "spins": "parallel", "J_meV": -1.7}, {"pair": "Mn–Mn", "distance_Å": 5.35, "neighbours": 1, "spins": "opposed", "J_meV": -0.6}, {"pair": "Mn–Mn", "distance_Å": 6.2, "neighbours": 1, "spins": "parallel", "J_meV": 1.7}, {"pair": "Mn–Mn", "distance_Å": 6.2, "neighbours": 1, "spins": "parallel", "J_meV": 1.1}, {"pair": "Mn–Mn", "distance_Å": 7.0, "neighbours": 6, "spins": "33% opposed", "J_meV": -0.9}]}, "structure": {"cell": {"a": 7.011, "b": 7, "c": 7.938, "beta": 106.7}, "sites": [["Sr", "4e", 0.2337, 0.2258, 0.0584], ["Mn", "4e", 0.2382, 0.748, 0.3108], ["S", "4e", 0.0031, 0.0007, 0.2627], ["S", "4e", 0.4294, 0.7214, 0.6096]], "relaxed_in": "r²SCAN", "starting_structure": "a calculated one from the Alexandria database"}, "ground_state": {"method": "r²SCAN", "program": "dft", "energy_above_hull_meV_per_atom": 31, "magnetic_order": "antiferromagnetic"}, "notes_on_the_results": {"notes": ["In this calculation it is an insulator.", "All of one atom's couplings add up to: Mn +152 meV. In such a sum each counts as positive where it favours this order. The model fades them out between 7 and 14 Å, and each sum is of the faded ones, though the chief couplings are given whole. In the model, parallel spins lie 154 meV per spin above this order, with the structure held.", "In the model this order is stable against every small turn, so no spiral, canting or other order lies lower.", "The remaining notes are on the crystal's structure and ground state.", "Without a U, the gap in r²SCAN of a compound with moments on an open d shell can be several times too narrow."]}, "run_times": {"this_property": ["r²SCAN single point (32 atoms, 24 k-points, spin-polarised, light settings): 13 s on 16 vCPUs (AMD EPYC).", "r²SCAN single point with exchange couplings (32 atoms, 32 k-points, spin-polarised): 14 min on 16 vCPUs (AMD EPYC).", "UppASD, classical Heisenberg Monte Carlo temperature scan with the model's ground state and spin waves (8 spins and 488 couplings per cell, supercells of some thousands of spins): 48 s on 16 vCPUs (AMD EPYC).", "Together these used 4.0 vCPU-hours."]}}